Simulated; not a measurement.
{"formula": "Ni2TiGa", "space_group": "P6_3/mmc", "property": "Bader charges", "method": {"name": "r²SCAN, with Bader's analysis of the density", "program": "our DFT code", "known_error": "In our tests on over 100 crystals, our DFT code's and VASP's mean charges of an element differed by 0.01 e in the median, and by about 0.3 e at most, in perchlorates, where our DFT code's match a calculation with all the electrons."}, "notes": ["A Bader charge is not an oxidation state: in a salt it's usually smaller, and in an alloy it also counts how the atoms share the space.", "Our own script averages the atoms' charges, and gives any maximum of the density on a bond between two like atoms of a non-metal or metalloid to those atoms.", "Electrons between the atoms, as in an electride, count as an atom's unless the density has a maximum there."], "values": {"mean_charges_e": {"Ni": -0.79, "Ti": 1.48, "Ga": 0.09}, "mean_basin_volumes_Å3": {"Ni": 14.1, "Ti": 10.0, "Ga": 13.8}}, "structure": {"cell": {"a": 3.975, "c": 7.606}, "sites": [["Ni", "4f", "1/3", "2/3", 0.5869], ["Ti", "2c", "1/3", "2/3", 0.25], ["Ga", "2a", 0, 0, 0]], "relaxed_in": "r²SCAN", "starting_structure": "a calculated one from the Alexandria database"}, "ground_state": {"method": "r²SCAN", "program": "our DFT code", "energy_above_hull_meV_per_atom": 34, "magnetic_order": "none"}, "notes_on_the_results": {"notes": ["The remaining notes are on the crystal's structure and ground state.", "The crystal lies 34 meV per atom above another structure of this formula, a measured one (COD 1522461) in space group Fm-3m."]}, "run_times": {"this_property": ["Our DFT code, r²SCAN single point with Bader charges (8 atoms, 1,029 k-points): 35 s on 4 vCPUs (Intel Xeon)."]}}